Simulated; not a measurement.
{"formula": "Ca4RhPd", "space_group": "C2/c", "property": "plasma frequency and Fermi velocity", "method": {"name": "r²SCAN", "program": "The DFT code and BoltzTraP2 26.3.1", "known_error": "In our tests on 28 metals, its plasma frequencies missed the measured ones by 13% in the median and were mostly too high, most of all in the magnets Fe and FeSn, at 1.7 and 2.6 times the measured."}, "notes": ["BoltzTraP2 interpolated the bands from 1268 irreducible k-points. The sums over the Fermi surface are at 300 K, without spin–orbit coupling. The plasma frequency is Drude's, unscreened. All electrons are taken to have one mean free path λ, which isn't calculated. Correlations that make electrons heavier are left out."], "structure": {"cell": {"a": 9.182, "b": 13.472, "c": 6.406, "beta": 123.7}, "sites": [["Ca", "8f", 0.1253, 0.175, 0.0945], ["Ca", "8f", 0.2024, 0.4409, 0.2676], ["Rh", "4e", 0, 0.0023, 0.25], ["Pd", "4e", 0, 0.6374, 0.25]], "relaxed_in": "r²SCAN", "starting_structure": "a calculated one from the Alexandria database"}, "values": {"plasma_frequency_eV": 2.88, "rms_fermi_velocity_1e5_m_per_s": 4.38, "resistivity_times_mean_free_path_1e-16_ohm_m2": 27.3, "lowest_plasma_frequency_eV": 2.38, "highest_plasma_frequency_eV": 3.55, "resistivity_times_mean_free_path_along_best_axis_1e-16_ohm_m2": 19.1, "resistivity_times_mean_free_path_along_worst_axis_1e-16_ohm_m2": 36.6}, "ground_state": {"method": "r²SCAN", "program": "dft", "energy_above_hull_meV_per_atom": 0, "magnetic_order": "none"}, "notes_on_the_results": {"notes": ["The plasma frequency is 3.55 eV at 8° from c, 2.58 along b and 2.38 at 8° from the normal to the bc plane, with a root mean square of 2.88. On their own k-mesh, these sums have 0.45 states per eV and atom at the Fermi level.", "The resistivity times λ is 19.1 × 10⁻¹⁶ Ω m² at 8° from c, 33.1 along b and 36.6 at 8° from the normal to the bc plane, with a harmonic mean of 27.3."]}, "run_times": {"this_property": ["r²SCAN single point with band energies, 7 runs (12 atoms, 150 k-points): from 14 s (bands at 74 k-points) to 57 s (bands at 1,268 k-points) on 16 vCPUs (AMD EPYC), summing to 3.3 min.", "BoltzTraP2, band interpolation and Boltzmann transport, 4 runs (12 atoms, 6 bands): from 2 s (74 irreducible k-points) to 7 s (1,268 irreducible k-points) on 4 vCPUs (AMD EPYC), summing to 15 s.", "Together these used 53 vCPU-minutes."]}}